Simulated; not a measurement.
{"film": "amorphous In–Ga–Zn oxide (In:Ga:Zn = 2:1:1)", "defect": "an added O₂ molecule", "series": "O₂ molecules in amorphous In–Ga–Zn oxide (In:Ga:Zn = 2:1:1), from site to site", "method": "Plane-wave PAW DFT in our DFT code, at the one k-point (¼, ¼, ¼) and at the film's own fixed lattice. r²SCAN found the structures, with the middle of a smooth cutoff at 330 eV in the searches and then at 540 eV. HSE06, DD-PBE0 and HISS are single points at those structures, at 510 eV. DD-PBE0 has 1/ε∞ = 0.267 of exact exchange, by the film's calculated ε∞, and HISS is a double range-separated hybrid. An even number of electrons was relaxed without spin, and then tested for a lower magnetic state in r²SCAN, but not in the hybrids. \"HSE06, relaxed\" is no single point, but has each structure converged again in HSE06. At each charge DFT relaxed starting structures about the site. Where a first round of those gave a form of the wanted sort, with an even number of electrons, a learned potential proposed more. The lowest form of that sort was taken, which needn't be the lowest in the cell. Where hops were searched, it then settled, step by step, into any lower minimum that it reaches with its charge kept, either over less than 0.2 eV or, if that minimum is no hop away, by a way no higher than its lowest hop. The film wasn't annealed about it. The two added O stay bonded: as a molecule at 0, a superoxide at −1 and a peroxide at −2. Unlike other even forms, the molecule was relaxed with spin, as a triplet, and has to keep at least 1.4 of its spin of 2 on its own atoms. Two separate added O may lie lower, and so may the charge −4, as two oxide ions. The first starts lay within about 3.5 Å of the chosen O, and were followed wherever they relaxed to. No dispersion correction was added, which would lower a molecule's energy in the film. Its turning and rattling are treated as harmonic vibrations, which is crude in a wide void. A formation energy has the Fermi level at the same method's conduction edge, counts O from ½O₂ at rest, and has Kumagai and Oba's correction for a charge's images. A level (q/q′) is the Fermi level at which those charges' lowest forms tie. Unless they say otherwise, levels are counted from the same method's conduction edge in the perfect cell, with its atoms at rest, so a positive one is in the band. The valence edge is that cell's highest filled level, and a level under it means that the holes would rather be in the band. Two charges' forms may lie at different places, and what is calculated from both then includes the energy of that move. The edges are from a 2×2×2 mesh through Γ. Electrons that spread over more than a quarter of the atoms are the band's, and give no value. Atoms' charges and spins, lengths and harmonic wavenumbers are r²SCAN's, the last with all but the defect's own atoms held. A free energy adds the ideal gases, those atoms' modes and an O₂'s spin states, less the chosen O's three modes for each O of the film that those atoms include or replace, and no other change in the film's vibrations or edges. To see whether the glass itself had relaxed, each of r²SCAN's forms was undone and relaxed, which can miss a gain. A form one hop away wasn't, and may include one. It's the end of a hop that was recorded, and others may end lower. In, Ga and Zn count as bonded to O, F or N within 2.65, 2.35 and 2.5 Å, and to Cl within 0.35 more. Two anions are bonded within 2.1 Å, or 2.3 with Cl. A metal's count of O leaves out an added O₂. Its bond to O is broken or made if it passes that length by 0.15 Å on both sides. Coordinates are in Å from the middle of the defect's anions, or from the O that has most of a lone hole, as are a form's distances to the chosen site and to other forms. The film's change leaves out any atom that is added or taken out, with its bonds.", "film's_making": "The film is modelled by 8 cubic, periodic and stoichiometric cells of 171 atoms, with no surface and no hydrogen of their own. A learned potential cooled each from a melt, at 10 K/ps from 1,900 to 700 K, at no pressure. r²SCAN relaxed the cells to zero pressure, though a cube keeps a shear stress of about 1 GPa, and aged them: it put a vacancy (neutral, and +2) or a proton at each O, or a hydride beside each metal atom, relaxed, undid that and relaxed again, and kept any form that was over 0.04 eV lower with no O–O or metal–metal bond. A wider search can still find lower ones. A sputtered or ALD film isn't made so, and its structure may differ.", "known_errors": "At 30 sites of ten such defects in three compositions, r²SCAN's search was repeated with up to twice the starts and other random shakes. Of their 55 forms, 51 kept their energy within 0.05 eV. The other four differed by 0.3 to 0.5 eV (20 to 35% of r²SCAN's mean gap), two each way, so a search can miss a lower form. In cells four times as large, relaxed again in r²SCAN at the lower cutoff and with no new search, 55 formation energies moved by 0.13 eV, and 39 levels by 0.12 (root mean squares; both about 9% of that gap). Those of charged added O, of two holes and of two trapped electrons moved by up to 0.5. At the same structures, 16 r²SCAN levels differed in VASP by 0.04 eV, and 47 formation energies by 0.08 (root mean squares; 3 and 6% of that gap). From each method's conduction edge, 27 two-electron levels of added O, and of N, F or Cl in an O's place, lay on average 0.60 eV higher in r²SCAN than in the RPA with G₀W₀'s edge, and 0.42 higher in HSE06 (20 and 14% of G₀W₀'s gap). DD-PBE0's and HISS's differed from the RPA's by 2 and 4% of it (root mean squares).", "lab_check": "No energy or level of this defect in an amorphous film was compared with a measurement, so those and their trends with composition are unchecked. We found no sound measured energy of a peroxide of In, Ga or Zn. In crystals, the enthalpies of making Li₂O₂, SrO₂ and BaO₂ from their metals' oxides and O₂ were compared with measured ones, at 298 K and with r²SCAN's harmonic modes. HSE06's were too high by 0.29 eV for each added O (a root mean square; 49% of their size), which misses our bar of 0.2 eV, DD-PBE0's by 49%, HISS's by 41% and r²SCAN's by 27%. HSE06's changes between metals were off by 17% of the measured changes, within our bar of 50%. HSE06's gap of amorphous InGaZnO₄ is 21% under measured ones, and DD-PBE0's and HISS's are 8 to 9% over.", "cell": {"atoms": "In36 Ga18 Zn18 O99", "side_Å": 13.0, "film's_density_g/cm³": 6.1}, "site": "cell 6, site 132, an O that was chosen beside its cell's widest void", "cell's_gap_eV": {"r²SCAN": 1.04, "HSE06": 2.12, "DD-PBE0": 2.97, "HISS": 3.05, "HSE06, relaxed": 2.19}, "calculated_static_permittivity_in_the_correction": 13.8, "charges": [{"charge": "0", "starting_structures": "28, of which 9 shared their charge with a band, or had another spin on the molecule", "it_is": "a triplet O₂ molecule", "bonds": ["O–O at 1.215 Å"], "its_anions": [{"atom": "O", "its_metals_(and_how_many_O_each_has)": "In at 2.54 Å (5 O), In at 2.57 Å (6 O)", "Bader_charge_e": -0.14, "spin": 0.81}, {"atom": "O", "its_metals_(and_how_many_O_each_has)": "none", "Bader_charge_e": -0.04, "spin": 0.92}], "from_the_chosen_site_Å": 2.26, "film's_change": {"furthest_move": "O by 0.36 Å"}, "its_own_atoms'_wavenumbers_cm⁻¹": [1466, 296, 256, 181, 156, 132], "formation_energy_eV": {"r²SCAN": 1.29, "HSE06": 1.75, "DD-PBE0": 1.72, "HISS": 1.58, "HSE06, relaxed": 1.73}, "to_add_for_a_free_energy_eV": {"against": "0.2 bar of O₂", "100 °C": 0.67, "250 °C": 0.92}}, {"charge": "−1", "starting_structures": "14, of which 2 shared their charge with a band, or had another spin on the molecule", "it_is": "a superoxide ion", "bonds": ["O–O at 1.327 Å"], "its_anions": [{"atom": "O", "its_metals_(and_how_many_O_each_has)": "In at 2.28 Å (6 O), In at 2.33 Å (5 O)", "Bader_charge_e": -0.46, "spin": 0.39}, {"atom": "O", "its_metals_(and_how_many_O_each_has)": "In at 2.38 Å (5 O), In at 2.43 Å (6 O)", "Bader_charge_e": -0.41, "spin": 0.44}], "from_the_chosen_site_Å": 2.4, "film's_change": {"furthest_move": "O by 0.58 Å", "move_over_0.5_Å": "2 O"}, "its_own_atoms'_wavenumbers_cm⁻¹": [1122, 493, 320, 260, 226, 186], "formation_energy_eV": {"r²SCAN": 0.49, "HSE06": 0.82, "DD-PBE0": 0.42, "HISS": 0.25, "HSE06, relaxed": 0.76}, "of_which_the_images'_correction_in_r²SCAN_eV": 0.07, "to_add_for_a_free_energy_eV": {"against": "0.2 bar of O₂", "100 °C": 0.73}}, {"charge": "−2", "starting_structures": "49", "it_is": "a peroxide ion", "bonds": ["O–O at 1.467 Å"], "its_anions": [{"atom": "O", "its_metals_(and_how_many_O_each_has)": "Zn at 2.21 Å (4 O), In at 2.25 Å (5 O)", "Bader_charge_e": -0.67}, {"atom": "O", "its_metals_(and_how_many_O_each_has)": "Zn at 2.04 Å (3 O), In at 2.13 Å (5 O), In at 2.24 Å (5 O)", "Bader_charge_e": -0.75}], "from_the_chosen_site_Å": 3.72, "film's_change": {"furthest_move": "O by 3.12 Å", "move_over_0.5_Å": "5 O and 2 Zn", "bonds_broken": "2 In–O, 1 Ga–O and 4 Zn–O", "bonds_made": "3 In–O, 2 Ga–O and 4 Zn–O"}, "its_own_atoms'_wavenumbers_cm⁻¹": [902, 502, 398, 349, 278, 257], "formation_energy_eV": {"r²SCAN": -0.04, "HSE06": 0.09, "DD-PBE0": -0.68, "HISS": -0.98, "HSE06, relaxed": 0.02}, "of_which_the_images'_correction_in_r²SCAN_eV": 0.32, "to_add_for_a_free_energy_eV": {"against": "0.2 bar of O₂"}}], "between_the_charges'_forms_in_r²SCAN_Å": {"0 and −1": 4.6, "0 and −2": 4.2, "−1 and −2": 4.9}, "levels_from_the_conduction_edge_eV": {"(0/−2)": {"r²SCAN": -0.67, "HSE06": -0.83, "DD-PBE0": -1.2, "HISS": -1.28, "HSE06, relaxed": -0.86}, "(0/−1)": {"r²SCAN": -0.8, "HSE06": -0.93, "DD-PBE0": -1.3, "HISS": -1.33, "HSE06, relaxed": -0.98}, "(−1/−2)": {"r²SCAN": -0.53, "HSE06": -0.72, "DD-PBE0": -1.1, "HISS": -1.24, "HSE06, relaxed": -0.74}}, "correlation_energy_U,_the_second_electron's_level_less_the_first's_eV": {"r²SCAN": 0.27, "HSE06": 0.21, "DD-PBE0": 0.2, "HISS": 0.09, "HSE06, relaxed": 0.24}, "stablest_of_these_charges_at_the_conduction_edge,_before_any_hop": {"r²SCAN": "−2", "HSE06": "−2", "DD-PBE0": "−2", "HISS": "−2", "HSE06, relaxed": "−2"}, "those_methods_agree_on_it": true, "notes": ["At charge −2, the film doesn't go back once the defect is undone, but in r²SCAN stays 0.15 eV over where it began."], "note_on_the_runs": "A run of rough relaxations has up to four, with the time of all and the steps of the longest.", "run_times": ["rough r²SCAN relaxations of a search, in our DFT code, 8 runs (171 to 173 atoms): 40 to 2,920 s each on 8 vCPUs (AMD EPYC, Intel Xeon).", "rough r²SCAN relaxations of a search, in our DFT code, 32 runs (171 to 173 atoms): 87 to 2,320 s each on 4 vCPUs (AMD EPYC, Intel Xeon).", "relaxations with a learned potential, and not DFT, 2 runs (173 atoms): 6 s each on one shared H100.", "r²SCAN relaxation and single point, in our DFT code (173 atoms): 527 s on 16 vCPUs (AMD EPYC).", "single points in HSE06, DD-PBE0, HISS, with the search for lower states, in our DFT code, 3 runs (173 atoms): 54 to 264 s each on one H100.", "HSE06 relaxation and single point, in our DFT code, 3 runs (173 atoms): 25 to 96 s each on one H100.", "r²SCAN force constants by finite differences, in our DFT code, 4 runs (171 to 173 atoms): 355 to 2,263 s each on 8 vCPUs (Intel Xeon).", "r²SCAN relaxation and single point, in our DFT code, 4 runs (171 to 173 atoms): 177 to 969 s each on 8 vCPUs (AMD EPYC, Intel Xeon).", "the molecule O₂ in each method, in our DFT code (2 atoms): 291 s on 8 vCPUs (AMD EPYC).", "single points in HSE06, DD-PBE0, HISS, with the search for lower states, in our DFT code (171 atoms): 41 s on one H200.", "HSE06 relaxation and single point, in our DFT code (171 atoms): 22 s on one H200.", "single points in r²SCAN, HSE06, DD-PBE0, HISS, with the search for lower states, in our DFT code (171 atoms): 135 s on one H200.", "single points in HSE06, with the search for lower states, in our DFT code (171 atoms): 36 s on one H200."]}